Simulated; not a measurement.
{"formula": "Cs2AgBr2F2", "space_group": "Cmce", "property": "magnetic ordering temperature, exchange couplings and magnons", "method": {"name": "r²SCAN+rVV10 fit to collinear orders' energies, with a classical Monte Carlo", "program": "The DFT code and UppASD 6.0.2", "known_error": "Our tests had too few crystals with such spins to give its error."}, "notes": ["These values belong to the calculated collinear order, which may well not be the real one, and another order would have others.", "The couplings are from the energies of collinear orders, with the relaxed crystal held. 14 runs were made, in cells of up to 28 atoms. The k-meshes have 36 to 75 points.", "The Curie–Weiss temperature is much rougher than an ordering temperature, and can have the wrong sign where couplings compete.", "With the same couplings, quantum spins S would have mean-field and Curie–Weiss temperatures (S + 1)/S times as large as these classical ones.", "The remaining notes are on the crystal's structure and ground state.", "Without a U, the gap in r²SCAN+rVV10 of a compound with moments on an open d shell can be several times too narrow.", "r²SCAN+rVV10 can choose the wrong magnetic order, or give one to a crystal that really has none."], "caution": "Some of these results are doubtful; see the notes after them.", "values": {"neel_temperature_K": null}, "structure": {"cell": {"a": 16.226, "b": 6.972, "c": 6.972}, "sites": [["Cs", "8d", 0.3839, 0, 0], ["Ag", "4a", 0, 0, 0], ["Br", "8d", 0.1604, 0, 0], ["F", "8f", 0, 0.2142, 0.214]], "relaxed_in": "r²SCAN+rVV10", "starting_structure": "a calculated one, made by putting other elements into a structure from the Materials Project or the Crystallography Open Database and relaxing it with the learned potential PET-OMat"}, "ground_state": {"method": "r²SCAN+rVV10", "program": "dft", "energy_above_hull_meV_per_atom": 24, "magnetic_order": "antiferromagnetic", "kind_of_order_is_decided_in_this_method": false}, "notes_on_the_results": {"notes": ["The fit is too poor for any of the figures below to be given as a value. Such a misfit comes from couplings of more than two spins, from orbitals that are filled differently in different orders, or from longer couplings than could be fitted.", "They are fitted to E = −Σ J e·e over pairs of unit vectors, so a positive J favours parallel spins. There are 5 couplings, out to 8.8 Å, which take in those of longer bonds. Of the couplings, 4 are too small to tell from none, and taken as none. The fit misses the energies by 0.58 meV per spin, where those energies span 7.9 meV per spin. The spins are Ag 1.0 μB, by the orders' net moments. Divalent silver is like divalent copper, for which KCuF₃ came out over four times too warm, and it has hardly been tested here.", "The chief couplings in meV, each with the first atom's number of such neighbours: Ag–Ag +1.70 (4 at 4.93 Å).", "All of one atom's couplings add up to: Ag +6.80 meV.", "In the model this order is stable against every small turn, so no spiral, canting or other order lies lower.", "In a classical Monte Carlo (UppASD) it orders at 11 K, against 26 K in mean field. In one direction its order has next to no stiffness, since its layers or chains are hardly coupled or since couplings cancel, and a lone layer or chain of such spins never quite orders. So the Monte Carlo's figure is only an estimate: the temperature at which the order spreads across the finite sample that was simulated, or across one of its layers. Whether and where the real crystal orders would depend on its anisotropy and on quantum fluctuations, which are left out. The Curie–Weiss temperature is +26 K for these classical spins.", "Magnons, by UppASD's linear spin-wave theory without anisotropy: their band is 27 meV wide, and a softer mode lies below the long waves, so no speed is given for them.", "The remaining notes are on the crystal's structure and ground state.", "The magnetic order is undecided, since the lowest states are too close to rank with confidence.", "The gap depends on the order: in r²SCAN+rVV10 and on the same k-points, another state, with a net moment of 1.0 μB per formula unit, has a gap that is 0.06 eV narrower."]}, "run_times": {"this_property": ["r²SCAN+rVV10 single point, 14 runs (spin-polarised): from 7 s (14 atoms, 75 k-points) to 53 s (28 atoms, 36 k-points) on 16 vCPUs, summing to 6.3 min.", "UppASD, classical Heisenberg Monte Carlo temperature scan with the model's ground state and spin waves (4 spins and 8 couplings per cell, supercells of some thousands of spins): 35 s on 16 vCPUs (AMD EPYC).", "Together these used 1.8 vCPU-hours."]}}